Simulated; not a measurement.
{"formula": "Cr4ZnGeC2", "space_group": "P-6m2", "property": "magnetocrystalline anisotropy and orbital moments", "method": {"name": "r²SCAN with spin–orbit coupling, in the projected form, by second variation, summed by tetrahedra", "program": "dft", "known_error": "On 20 ferromagnetic metals in our tests, given their measured structures and orders, it had the measured easy direction for 16 and the anisotropy constant within a factor of two for 10, but another order can reverse its sign. r²SCAN has no unique form for spins that can tilt. On 60 random magnets with small cells, in the DFT code but with smearing, older PAW data and coarser k-meshes, the spin–orbit part in its multicollinear form, which we trust less, differed from the projected form's by a median of 21%, and had the other sign for 6. In the projected form, second variation came within 10% of self-consistent runs for 56 of the 58 of those that had both."}, "notes": ["The anisotropy is for 0 K, and includes the dipolar energy. We haven't tested the orbital moments against measurements.", "The remaining notes are on the crystal's structure and ground state.", "r²SCAN puts the magnetic metals Cr, Fe and Co too low in energy beside many of their compounds, so one that has been made can seem unstable, most of all where that element is among its competing phases.", "r²SCAN can give a metal moments that are too large, or that the real one lacks, and can choose the wrong order."], "values": {"anisotropy_constant_MJ_per_m3": -0.28, "anisotropy_energy_meV_per_magnetic_atom": -0.042, "easy_plane_at_right_angles_to": "c", "direction_is_clear_of_the_k_point_error": true, "spin_magnetisation_T": 0.07, "orbital_moments_μB": {"spins along c": {"Cr1": -0.015, "Cr2": -0.01, "Ge": 0.004}, "spins along a": {"Cr1": -0.009, "Cr2": -0.016, "Ge": 0.0}}}, "structure": {"cell": {"a": 2.988, "c": 12.426}, "sites": [["Cr", "2g", 0, 0, 0.3383], ["Cr", "2h", "1/3", "2/3", 0.1721], ["Zn", "1a", 0, 0, 0], ["Ge", "1d", "1/3", "2/3", 0.5], ["C", "2i", "2/3", "1/3", 0.2554]], "relaxed_in": "r²SCAN", "starting_structure": "a calculated one from the Open Quantum Materials Database"}, "ground_state": {"method": "r²SCAN", "program": "dft", "energy_above_hull_meV_per_atom": 47, "magnetic_order": "ferrimagnetic"}, "notes_on_the_results": {"notes": ["In the calculated order, spins are opposed in all of the Cr1–Cr2 pairs at 2.69 Å and in none of the Cr1–Cr1 pairs at 2.99 Å. An element's sites are numbered as they come in the structure. The real crystal's pattern can be another.", "Spin–orbit coupling is added to the collinear state by second variation. In r²SCAN the spin moments within atomic spheres are Cr1 −1.90, Cr2 2.07, Zn −0.03, Ge 0.10 μB.", "The spins lie in the plane at right angles to c. Along c they cost 0.042 meV per magnetic atom more, so K = −0.278 MJ/m³, to within about 0.074 from the k-points and how they are summed.", "In meV per magnetic atom, the energy along a less that along c is made of +0.042 from spin–orbit coupling in second variation with smearing, +0.000 from removing the smearing and −0.083 from the dipolar fields between the atoms (without a sample's shape). Half the change in each element's spin–orbit energy is Cr +0.036, Zn +0.003, Ge +0.002, C +0.000. That splits what two elements cause together equally between them, and would add up to the first part if second order were exact.", "Orbital moments are means over a site's atoms, projected on orthogonalised (Löwdin) atomic orbitals, in second variation, and positive where parallel to the atom's spin.", "The anisotropy field 2|K|/M would be 10.1 T, but no field, magnetic hardness or energy product is given as a value where μ₀M is under 0.2 T.", "The dipolar part is summed over the spin density of the run without spin–orbit coupling. It leaves out each atom's field on itself, taking an atom to be all the points that lie nearest to it. With touching spheres as the atoms, it would be −0.078 meV per magnetic atom, in place of −0.083.", "In its projected form, r²SCAN sees the spin density only along the direction that is being tested, so a tilt of the spins away from that direction has no exchange field.", "The finest k-mesh has 3,528 points. The directions' energies are summed on it by tetrahedra, which have no smearing but converge more slowly with the k-mesh. The density, the spin and orbital moments and the elements' shares have a Gaussian smearing of 0.1 eV. The PAW data and the cutoff, of 528 eV, are the defaults of the DFT code."]}, "run_times": {"this_property": ["r²SCAN single point (8 atoms, 441 k-points, spin-polarised): 18 s on 4 vCPUs (Intel Xeon).", "NumPy and SciPy, dipolar sum over the spin density: 3 s on 4 vCPUs (Intel Xeon).", "r²SCAN single point with force-theorem magnetic anisotropy, continued from the converged state (8 atoms, 441 k-points, 3,528-point k-mesh for the non-self-consistent bands, spin-polarised): 2.1 min on 4 vCPUs (Intel Xeon).", "Together these used 9.9 vCPU-minutes."]}}